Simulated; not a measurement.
{"formula": "KNp6O18", "space_group": "P1", "property": "Mössbauer parameters", "of": {"nucleus": "237Np"}, "method": {"name": "r²SCAN", "program": "dft", "known_error": "In our tests its isomer shifts missed 6 measured ones by 6 mm/s on average, of a range of 92."}, "notes": ["The parameters are for atoms at rest. They are calculated with harder PAW data than usual. Velocities are for the γ ray of 59.54 keV. They are calculated without the U, on the structure and in the magnetic order that r²SCAN+U gave. The coupling is eQVzz, for the ground level's tabulated quadrupole moment Q of +3886 mb (Stone, IAEA, INDC(NDS)-0833, 2021). A site's number counts its element's sites in the structure's order.", "The isomer shift is against NpAl₂, from the density at the nucleus by a straight line that is fitted to the measured shifts of 6 sites. So few sites, of which only one is in a metal, make the known error itself unsure. The one of Np(VI) was missed by 16 mm/s when it was left out of the fit. We haven't compared this nucleus's calculated couplings with measured ones.", "Spin–orbit coupling is left out, which can move the gradients at and beside Np. In our tests it moved some heavy elements' by next to nothing, and Bi's in Bi₂Se₃ by over half.", "The gradients are those of the magnetic state, whose order, uneven filling of the orbitals or slight distortion can give a site a gradient or an asymmetry that the structure's symmetry forbids.", "The line was fitted to shifts from −57 to +35 mm/s, so one outside that range may be further off.", "The remaining notes are on the crystal's structure and ground state.", "The ground state's moments on neptunium are the spins alone, without the orbital moments that spin–orbit coupling brings. The real moments on neptunium, and their order, may be quite different, or they may vanish.", "With spin–orbit coupling a gap in r²SCAN+U is usually too narrow, so it needn't be nearer the real one than the gap without.", "r²SCAN+U can choose the wrong magnetic order, or give one to a crystal that really has none."], "caution": "The crystal's structure or ground state is in some doubt; see the notes after the results.", "structure": {"cell": {"a": 8.011, "b": 8.01, "c": 8.15, "alpha": 92.13, "beta": 89.39, "gamma": 120.3}, "sites": [["K", "1a", 0.0232, 0.0675, -0.0163], ["Np", "1a", 0.487, 0.475, 0.2507], ["Np", "1a", 0.4879, 0.9772, 0.2548], ["Np", "1a", 0.4898, 0.9783, 0.7548], ["Np", "1a", 0.4879, 0.4766, 0.7507], ["Np", "1a", 0.9874, 0.4737, 0.2504], ["Np", "1a", 0.9886, 0.4781, 0.7509], ["O", "1a", 0.198, 0.4089, 0.2031], ["O", "1a", 0.1711, 0.7378, 0.2927], ["O", "1a", 0.2099, 0.7685, 0.7164], ["O", "1a", 0.2149, 0.3983, 0.796], ["O", "1a", 0.3978, 0.2099, 0.2098], ["O", "1a", 0.4043, 0.1585, 0.7903], ["O", "1a", 0.4302, 0.4282, 0.5154], ["O", "1a", 0.4514, 0.91, 0.0297], ["O", "1a", 0.5271, 1.047, 0.4788], ["O", "1a", 0.5454, 0.5259, 0.9869], ["O", "1a", 0.5722, 0.7969, 0.7252], ["O", "1a", 0.571, 0.7378, 0.2868], ["O", "1a", 0.7564, 0.5471, 0.7107], ["O", "1a", 0.7738, 0.1859, 0.797], ["O", "1a", 0.8067, 0.2065, 0.2034], ["O", "1a", 0.7724, 0.5308, 0.2877], ["O", "1a", 0.99, 0.537, 0.9752], ["O", "1a", 0.9873, 0.4185, 0.5276]], "relaxed_in": "r²SCAN+U (U = 1 eV on Np)", "starting_structure": "a guess, made by putting other elements into another crystal's structure, and relaxing or resizing it with learned potentials"}, "values": {"sites": {"Np1": {"isomer_shift_mm_per_s": -58, "quadrupole_coupling_mm_per_s": null}, "Np2": {"isomer_shift_mm_per_s": -28, "quadrupole_coupling_mm_per_s": null}, "Np3": {"isomer_shift_mm_per_s": -56, "quadrupole_coupling_mm_per_s": null}, "Np4": {"isomer_shift_mm_per_s": -56, "quadrupole_coupling_mm_per_s": null}, "Np5": {"isomer_shift_mm_per_s": -56, "quadrupole_coupling_mm_per_s": null}, "Np6": {"isomer_shift_mm_per_s": -57, "quadrupole_coupling_mm_per_s": null}}, "mean_isomer_shift_mm_per_s": -52}, "ground_state": {"method": "r²SCAN+U", "program": "dft", "energy_above_hull_meV_per_atom": 15, "magnetic_order": "ferrimagnetic"}, "notes_on_the_results": {"notes": ["At Np1 the calculation gives a quadrupole coupling eQVzz of +104.86 mm/s, from Vzz = +53.6 towards a neighbouring O and η = 0.23, with Vzz in 10²¹ V/m².", "At Np2 the calculation gives a quadrupole coupling eQVzz of +73.49 mm/s, from Vzz = +37.6 towards a neighbouring O and η = 0.48, with Vzz in 10²¹ V/m².", "At Np3 the calculation gives a quadrupole coupling eQVzz of +77.74 mm/s, from Vzz = +39.7 towards a neighbouring O and η = 0.54, with Vzz in 10²¹ V/m².", "At Np4 the calculation gives a quadrupole coupling eQVzz of +5.90 mm/s, from Vzz = +3.02 at 67° to its shortest bond (to O) and η = 0.80, with Vzz in 10²¹ V/m².", "At Np5 the calculation gives a quadrupole coupling eQVzz of +58.32 mm/s, from Vzz = +29.8 towards a neighbouring O and η = 0.75, with Vzz in 10²¹ V/m².", "At Np6 the calculation gives a quadrupole coupling eQVzz of +107.91 mm/s, from Vzz = +55.2 towards a neighbouring O and η = 0.31, with Vzz in 10²¹ V/m².", "No quadrupole coupling is given as a value, since the f shell may be partly filled, and this calculation can't be relied on for which of its orbitals are filled.", "No hyperfine field is given, since at Np it usually comes mostly from the 5f electrons' orbital moment, which needs spin–orbit coupling.", "The remaining notes are on the crystal's structure and ground state.", "The crystal's relaxation moved far from the starting structure.", "Started from a learned potential's guess instead, DFT relaxes the crystal into another form, with space group P-1 and 18.46 Å³ per atom, which is 4 meV per atom lower.", "The electrons with a U may settle in several states, and this is the lowest that a search found in this cell."]}, "run_times": {"this_property": ["r²SCAN single point, 2 runs (25 atoms, spin-polarised): 60 s (3×3×3 k-mesh) and 3.9 min (120 k-points) on 16 vCPUs (Intel Xeon).", "r²SCAN single point with electric field gradients (25 atoms, 120 k-points, spin-polarised, 800 eV cutoff): 18 min on 16 vCPUs (Intel Xeon).", "Together these used 6.2 vCPU-hours."]}}